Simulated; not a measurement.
{"formula": "Y4Sc3Pd2", "space_group": "C2/m", "property": "plasma frequency and Fermi velocity", "method": {"name": "r²SCAN", "program": "The DFT code and BoltzTraP2 26.3.1", "known_error": "In our tests on 28 metals, its plasma frequencies missed the measured ones by 13% in the median and were mostly too high, most of all in the magnets Fe and FeSn, at 1.7 and 2.6 times the measured."}, "notes": ["BoltzTraP2 interpolated the bands from 700 irreducible k-points. The sums over the Fermi surface are at 300 K, without spin–orbit coupling. The plasma frequency is Drude's, unscreened. All electrons are taken to have one mean free path λ, which isn't calculated. Correlations that make electrons heavier are left out.", "These are the figures of the magnetic order that is given, and can change much with that order.", "The remaining notes are on the crystal's structure and ground state.", "r²SCAN can give a metal moments that are too large, or that the real one lacks, and can choose the wrong order."], "structure": {"cell": {"a": 16.523, "b": 3.578, "c": 8.791, "beta": 114.09}, "sites": [["Y", "4i", 0.2363, 0, 0.1693], ["Y", "4i", 0.3761, 0, 0.6164], ["Sc", "2a", 0, 0, 0], ["Sc", "4i", 0.0678, 0, 0.6821], ["Pd", "4i", 0.3914, 0, 0.0616]], "relaxed_in": "r²SCAN", "starting_structure": "a calculated one from the Alexandria database"}, "values": {"plasma_frequency_eV": 1.58, "rms_fermi_velocity_1e5_m_per_s": 1.47, "resistivity_times_mean_free_path_1e-16_ohm_m2": 32.6, "lowest_plasma_frequency_eV": 1.07, "highest_plasma_frequency_eV": 2.15, "resistivity_times_mean_free_path_along_best_axis_1e-16_ohm_m2": 20.3, "resistivity_times_mean_free_path_along_worst_axis_1e-16_ohm_m2": 57.2}, "ground_state": {"method": "r²SCAN", "program": "dft", "energy_above_hull_meV_per_atom": 80, "magnetic_order": "antiferromagnetic"}, "notes_on_the_results": {"notes": ["The plasma frequency is 2.15 eV along b, 1.30 at 26° from the normal to the ab plane and 1.07 at 4° from [10−1], with a root mean square of 1.58. On their own k-mesh, these sums have 1.16 states per eV and atom at the Fermi level.", "The resistivity times λ is 20.3 × 10⁻¹⁶ Ω m² along b, 39.4 at 28° from [101] and 57.2 at 8° from [10−1], with a harmonic mean of 32.6."]}, "run_times": {"this_property": ["r²SCAN single point with band energies, 5 runs (9 atoms, 450 k-points, spin-polarised): from 81 s (bands at 320 k-points) to 2.5 min (bands at 112 k-points) on 16 vCPUs, summing to 8.9 min.", "BoltzTraP2, band interpolation and Boltzmann transport, 3 runs (9 atoms, 18 bands): from 9 s (112 irreducible k-points) to 9 s (700 irreducible k-points) on 4 vCPUs (Intel Xeon), summing to 27 s.", "Together these used 2.4 vCPU-hours."]}}